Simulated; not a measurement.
{"subject": "A step of wet etching: the Nb–O bond of NbO(OH)₂–ONbO(OH)₂, attacked in water by HF with H₃O⁺, with 3 further water molecules", "context": "The cluster is a free molecule that stands for one site of Nb₂O₅, with no lattice to hold it. A metal starts with at most four neighbours here, fewer than it has in many solids, and so may react far more easily than its film. Its levels include its uptake of water, which is taken to be fast, so they aren't like for like with a nonmetal's. It can take up only the case's own few waters, which it shares with any second metal, so it may still have too few. The etchant is met in acidified HF. Clusters and etchants are crossed systematically, so this needn't be a workable etch, and one step's rate isn't a film's etch rate.", "cluster_smiles": "[O]=[Nb]([OH])([OH])[O:2][Nb:1](=[O])([OH])[OH]", "etchant_smiles": "[FH:3].[OH3+]", "numbered_atoms": "1 is the centre, 2 leaves it, and 3 or an atom like it attacks. Protons on N, O, S and halogens are free to move, so the names are of the starting forms.", "total_charge": 1, "method": {"search": "A learned potential (OrbMol-v2), with a correction for the solvent that we fitted to DFT, searched at random for the complexes, intermediates and saddles, with protons passing directly or by way of the other molecules. It kept only paths on which the named etchant breaks the named bond, though a water may bind the centre too, and which leave the cluster's other bonds whole. So an attack by another of the molecules, on another bond or on a capping group may be faster. It also left out structures with a further bridge to a metal, which can be much lower. Most of that search ran on a quicker network that we taught to copy the potential, which then refined the lowest. A second search tried more of the waters on each metal, and other ways of sharing them and their protons, at the minima and saddles of the likelier paths, and a third did so again at those that then seemed to decide the barrier. DFT converged those that seemed clearly lower, and ωB97M-V chose among them. B3LYP-D4 binds each of a metal's ligands about 10 kJ/mol more weakly than ωB97M-V. That, and its liking for H₃O⁺, were then allowed for in choosing those forms, the paths and the side wells. All structures are closed shells, so no path by way of radicals, or of the solid's own electrons and holes, was searched.", "structures_and_vibrations": "B3LYP-D4 in PySCF, in a C-PCM continuum of water with SMD's radii (but at least 2 Å for metals), then converged the lowest candidates, followed each saddle downhill to both its ends by relaxations in short steps, and gave the vibrations, by differences of its forces. Its basis is def2-SVP on H to F, and def2-TZVP on heavier atoms without the main groups' f functions, with diffuse functions on N, chalcogens and halogens. Every structure, vibration and energy here is from DFT or beyond. ", "energies": "Final energies are single points by PySCF, in the def2-TZVPD basis with density fitting, in SMD's continuum of water at 25 °C, with SMD18's radii for Br and I and at least 2 Å for each metal. Elements past Kr have def2's scalar-relativistic core potentials, and there is no other relativity, no spin–orbit coupling and no counterpoise correction. The second continuum is C-PCM, with 1.2 times the van der Waals radii (1.32 Å for H, and at least 2.4 Å for metals) and no surface tensions. The values in a vacuum are on the same structures. There most ions with two or more negative charges don't bind their last electrons, which only the basis holds in. CCSD(T) is a composite estimate of its basis limit in a vacuum, with ωB97M-V's solvation energy added: Hartree–Fock in quadruple zeta, MP2's correlation extrapolated from triple and quadruple zeta (both by PySCF), and Psi4's DLPNO-CCSD(T) less its local MP2 in triple zeta, with its normal cut-offs, but for a tight one on pairs and looser ones on triples. The bases are jun-cc-pV(n+d)Z for H, B to F and Al to Cl, cc-pwCVnZ for the d block, and aug-cc-pwCVnZ less its highest diffuse shell for the heavier p block, with core potentials from Cu on. The d block's outer cores and the heavier p block's d shells are correlated, and other cores are frozen. On 14 small reactions of ours, the local approximation was 0.014 eV (0.6% of their mean size) from canonical CCSD(T) on average, and at most 0.04 eV (3%), and bound every complex a little too weakly.", "charges_and_bond_orders": "Charges, Wiberg's bond orders (both in intrinsic atomic orbitals) and frontier levels are ωB97M-V's in SMD. Atoms are numbered by their lines in that point's own structure, and angles are in degrees.", "free_energies": "A free energy adds to each method's energy the zero-point and thermal terms of a rigid rotor and harmonic oscillator, with Grimme's free-rotor entropy for soft modes, at 1 mol/L. Each state is the lowest arrangement that was found for it, with no symmetry number or entropy of conformers, so values are for one bond. Changes of conformer and of hydrogen bonds, the moves of protons away from an intermediate's centre or within the reactants' and products' complexes, and a metal's uptake of water are all taken to be fast.", "barriers_and_rates": "The barrier is the largest rise in free energy along the path, from the separate reactants, their complex, or any intermediate that is reached before that rise's top. B3LYP-D4, with estimated thermal terms, judges which minima off the path are so reached. But where such a minimum seemed deep enough to raise the barrier, and its way in lay within about 30 kJ/mol of that top, ωB97M-V at 25 °C settles it for all methods. Every method's barrier is along the path that is lowest by ωB97M-V, which needn't be its own lowest. Rates are Eyring's, with no tunnelling or recrossing. The continuum is that of pure water at 25 °C at every temperature, which is a rough stand-in for a hot or concentrated bath, and its own entropy is counted in the energy. Bringing molecules together costs a gas's entropy here, so a barrier from the separate reactants probably grows too fast with temperature, by roughly 15 kJ/mol in 100 K, and these rates give no reliable activation energy."}, "known_errors": "These calculations missed their check against measurements, in every method. On 31 measured rates of molecules in water, ωB97M-V's barriers are 13 kJ/mol (17%) off on average, which is over a hundredfold in rate. It orders 49 of 53 clearly different pairs of molecules' rates rightly, but its differences are about as far off as the measured ones are large. Against 19 etch rates of Si, Ge and their compounds, each taken as one site's barrier, it's 27 kJ/mol (30%) off, and orders only 16 of 21 clear pairs rightly, so it doesn't predict selectivities. Its 22 activation energies are 30 kJ/mol (51%) too low on average. No molecule tested an oxidation, fluoride's attack on Si, or any bond of Si or Ge but Si–O, and nothing tested HfO₂, ZrO₂, a low-k film or any III–V compound but AlN. For metals, ωB97M-V's barriers are 15 kJ/mol (29%) too low on average for eight exchanges on dissolved Al and Ga. Against nine etch rates of metals' oxides they are 44 (54%) too low, and order only 8 of 14 clear pairs rightly. In our own tests, three new searches in place of the one, with an earlier and less thorough way of following them up, moved 102 barriers by 4 kJ/mol (6%) on average, 13 of them by over 10, and by at most 26. Converging and vibrating the structures again in a triple-zeta basis on every atom moved 21 smaller cases' barriers by 1.2 kJ/mol (1.4%) on average, and by at most 4. The forces leave out the grid's response. Adding it, on a finer grid, moved 34 structures' free energies by 0.3 kJ/mol on average (0.4% of a typical barrier), and by at most 3.", "separate_reactants": {"about": "The zero of every level is the cluster alone at 1 mol/L, and the etchant together with its waters at 1 mol/L, each in the continuum. That leaves out the coming together of HF and H₃O⁺ from a dilute bath, whose free energy is +21 kJ/mol by ωB97M-V at 1 mol/L, from three waters round each. Its metal has taken up no more water there, so the other levels include any that it then binds.", "cluster": {"centre": "Nb6", "centre's_charge": 1.92, "centre's_neighbours": [{"atoms": "Nb6–O5", "group": "O(Nb), which leaves", "length_ang": 1.918, "bond_order": 0.84, "charge": -0.82, "hydrogen_bonds_accepted": 0}, {"atoms": "Nb6–O7", "group": "O", "length_ang": 1.73, "bond_order": 1.8, "charge": -0.72, "hydrogen_bonds_accepted": 0, "angle_from_the_leaving_atom": 108}, {"atoms": "Nb6–O8", "group": "OH", "length_ang": 1.916, "bond_order": 0.9, "charge": -0.81, "hydrogen_bonds_accepted": 0, "angle_from_the_leaving_atom": 110}, {"atoms": "Nb6–O9", "group": "OH", "length_ang": 1.917, "bond_order": 0.9, "charge": -0.81, "hydrogen_bonds_accepted": 0, "angle_from_the_leaving_atom": 110}], "highest_filled_eV": -11.286, "lowest_empty_eV": 0.544}, "etchant_with_its_waters": {"molecules": "HF + H₃O⁺ + 3 H₂O", "highest_filled_eV": -12.274, "imaginary_modes_counted_as_real_per_cm": ["30i"]}}, "mechanism": "binding first: the metal takes a new group, beside its waters or in place of one, and the bond breaks afterwards", "lowest_path_found": [{"point": "the reactants' complex", "molecules": "Nb₂H₁₄O₁₁²⁺ + F⁻", "free_energy_at_25_C_kJ_per_mol": {"ωB97M-V": -54.1, "PBE0-D3(BJ)": -20.4, "r²SCAN-D4": -38.3, "LC-ωPBE-D3(BJ)": -45.3, "ωB97M-V in C-PCM": -76.3}, "energy_without_thermal_terms_by_ωB97M-V_kJ_per_mol": -140.1, "centre": "Nb6", "centre's_charge": 1.84, "centre's_neighbours": [{"atoms": "Nb6–O5", "group": "O(Nb), which leaves", "length_ang": 1.911, "bond_order": 0.88, "charge": -0.75, "hydrogen_bonds_accepted": 0}, {"atoms": "Nb6–O7", "group": "O", "length_ang": 1.726, "bond_order": 1.88, "charge": -0.65, "hydrogen_bonds_accepted": 0, "angle_from_the_leaving_atom": 103}, {"atoms": "Nb6–O9", "group": "OH₂", "length_ang": 2.207, "bond_order": 0.34, "charge": -0.72, "hydrogen_bonds_accepted": 0, "angle_from_the_leaving_atom": 91}, {"atoms": "Nb6–O11", "group": "OH₂", "length_ang": 2.405, "bond_order": 0.19, "charge": -0.73, "hydrogen_bonds_accepted": 1, "angle_from_the_leaving_atom": 84}, {"atoms": "Nb6–O13", "group": "OH₂", "length_ang": 2.26, "bond_order": 0.28, "charge": -0.7, "hydrogen_bonds_accepted": 0, "angle_from_the_leaving_atom": 159}, {"atoms": "Nb6–O14", "group": "OH", "length_ang": 1.92, "bond_order": 0.92, "charge": -0.79, "hydrogen_bonds_accepted": 0, "angle_from_the_leaving_atom": 103}], "imaginary_modes_counted_as_real_per_cm": ["130i"]}, {"point": "saddle 1", "what": "Between the two ends of its descents, Nb6–F10 forms and H25 moves from F10 to O13.", "unstable_mode_per_cm": "70i", "that_mode_mostly_changes": ["Nb6–F10"], "free_energy_at_25_C_kJ_per_mol": {"ωB97M-V": -36.2, "PBE0-D3(BJ)": -6.6, "r²SCAN-D4": -26.1, "LC-ωPBE-D3(BJ)": -25.5, "ωB97M-V in C-PCM": -54.0}, "energy_without_thermal_terms_by_ωB97M-V_kJ_per_mol": -122.9, "centre": "Nb6", "centre's_charge": 1.84, "centre's_neighbours": [{"atoms": "Nb6–O5", "group": "O(Nb), which leaves", "length_ang": 1.969, "bond_order": 0.7, "charge": -0.78, "hydrogen_bonds_accepted": 0}, {"atoms": "Nb6–O7", "group": "O", "length_ang": 1.727, "bond_order": 1.84, "charge": -0.68, "hydrogen_bonds_accepted": 0, "angle_from_the_leaving_atom": 108}, {"atoms": "Nb6–O8", "group": "OH₂", "length_ang": 2.277, "bond_order": 0.28, "charge": -0.71, "hydrogen_bonds_accepted": 0, "angle_from_the_leaving_atom": 78}, {"atoms": "Nb6–O9", "group": "OH", "length_ang": 1.978, "bond_order": 0.73, "charge": -0.81, "hydrogen_bonds_accepted": 1, "angle_from_the_leaving_atom": 89}, {"atoms": "Nb6–F10", "group": "FH", "length_ang": 2.739, "bond_order": 0.08, "charge": -0.54, "hydrogen_bonds_accepted": 1, "angle_from_the_leaving_atom": 76}, {"atoms": "Nb6–O11", "group": "OH", "length_ang": 1.943, "bond_order": 0.86, "charge": -0.82, "hydrogen_bonds_accepted": 0, "angle_from_the_leaving_atom": 146}], "other_changing_bonds": [{"atoms": "F10–H25", "length_ang": 1.071, "bond_order": 0.48}, {"atoms": "O13–H25", "length_ang": 1.307, "bond_order": 0.33}]}, {"point": "intermediate 1", "what": "an intermediate with the bond whole, and a new group other than water on the metal", "molecules": "Nb₂H₁₂O₁₀F⁺ + H₂O", "free_energy_at_25_C_kJ_per_mol": {"ωB97M-V": -94.7, "PBE0-D3(BJ)": -60.2, "r²SCAN-D4": -78.6, "LC-ωPBE-D3(BJ)": -85.5, "ωB97M-V in C-PCM": -119.9}, "energy_without_thermal_terms_by_ωB97M-V_kJ_per_mol": -182.5, "centre": "Nb6", "centre's_charge": 1.86, "centre's_neighbours": [{"atoms": "Nb6–O5", "group": "O(Nb), which leaves", "length_ang": 1.956, "bond_order": 0.74, "charge": -0.77, "hydrogen_bonds_accepted": 0}, {"atoms": "Nb6–O7", "group": "OH", "length_ang": 1.949, "bond_order": 0.81, "charge": -0.79, "hydrogen_bonds_accepted": 1, "angle_from_the_leaving_atom": 96}, {"atoms": "Nb6–O9", "group": "OH₂", "length_ang": 2.241, "bond_order": 0.31, "charge": -0.71, "hydrogen_bonds_accepted": 0, "angle_from_the_leaving_atom": 80}, {"atoms": "Nb6–F10", "group": "F", "length_ang": 1.956, "bond_order": 0.61, "charge": -0.58, "hydrogen_bonds_accepted": 0, "angle_from_the_leaving_atom": 152}, {"atoms": "Nb6–O11", "group": "OH₂", "length_ang": 2.525, "bond_order": 0.14, "charge": -0.7, "hydrogen_bonds_accepted": 1, "angle_from_the_leaving_atom": 82}, {"atoms": "Nb6–O14", "group": "O", "length_ang": 1.727, "bond_order": 1.85, "charge": -0.67, "hydrogen_bonds_accepted": 0, "angle_from_the_leaving_atom": 101}]}, {"point": "saddle 2", "what": "Between the two ends of its descents, Nb6–O5 breaks.", "unstable_mode_per_cm": "48i", "that_mode_mostly_changes": ["O5–Nb6"], "free_energy_at_25_C_kJ_per_mol": {"ωB97M-V": -55.9, "PBE0-D3(BJ)": -26.4, "r²SCAN-D4": -39.9, "LC-ωPBE-D3(BJ)": -50.1, "ωB97M-V in C-PCM": -78.8}, "energy_without_thermal_terms_by_ωB97M-V_kJ_per_mol": -131.9, "centre": "Nb6", "centre's_charge": 1.92, "centre's_neighbours": [{"atoms": "Nb6–O5", "group": "O(Nb), which leaves", "length_ang": 3.292, "bond_order": 0.03, "charge": -0.63, "hydrogen_bonds_accepted": 1}, {"atoms": "Nb6–O7", "group": "O", "length_ang": 1.715, "bond_order": 1.91, "charge": -0.64, "hydrogen_bonds_accepted": 0, "angle_from_the_leaving_atom": 176}, {"atoms": "Nb6–O9", "group": "OH", "length_ang": 1.968, "bond_order": 0.73, "charge": -0.81, "hydrogen_bonds_accepted": 1, "angle_from_the_leaving_atom": 73}, {"atoms": "Nb6–F10", "group": "F", "length_ang": 1.937, "bond_order": 0.64, "charge": -0.56, "hydrogen_bonds_accepted": 0, "angle_from_the_leaving_atom": 69}, {"atoms": "Nb6–O13", "group": "OH", "length_ang": 1.951, "bond_order": 0.8, "charge": -0.78, "hydrogen_bonds_accepted": 1, "angle_from_the_leaving_atom": 79}, {"atoms": "Nb6–O14", "group": "OH₂", "length_ang": 2.234, "bond_order": 0.32, "charge": -0.73, "hydrogen_bonds_accepted": 0, "angle_from_the_leaving_atom": 84}]}, {"point": "the products' complex", "molecules": "NbH₈O₆⁺ + NbH₆O₅F", "free_energy_at_25_C_kJ_per_mol": {"ωB97M-V": -81.4, "PBE0-D3(BJ)": -44.6, "r²SCAN-D4": -64.4, "LC-ωPBE-D3(BJ)": -72.5, "ωB97M-V in C-PCM": -119.0}, "energy_without_thermal_terms_by_ωB97M-V_kJ_per_mol": -153.4, "centre": "Nb6", "centre's_charge": 1.9, "centre's_neighbours": [{"atoms": "Nb6–O5", "group": "O(Nb), which leaves", "length_ang": 4.113, "bond_order": 0, "charge": -0.64, "hydrogen_bonds_accepted": 1}, {"atoms": "Nb6–O7", "group": "O", "length_ang": 1.741, "bond_order": 1.75, "charge": -0.66, "hydrogen_bonds_accepted": 1}, {"atoms": "Nb6–O9", "group": "OH", "length_ang": 1.923, "bond_order": 0.9, "charge": -0.8, "hydrogen_bonds_accepted": 0}, {"atoms": "Nb6–F10", "group": "F", "length_ang": 1.951, "bond_order": 0.62, "charge": -0.57, "hydrogen_bonds_accepted": 0}, {"atoms": "Nb6–O11", "group": "OH₂", "length_ang": 2.256, "bond_order": 0.29, "charge": -0.72, "hydrogen_bonds_accepted": 0}, {"atoms": "Nb6–O13", "group": "OH", "length_ang": 1.979, "bond_order": 0.73, "charge": -0.79, "hydrogen_bonds_accepted": 1}, {"atoms": "Nb6–O14", "group": "OH₂", "length_ang": 2.407, "bond_order": 0.19, "charge": -0.74, "hydrogen_bonds_accepted": 0}]}], "barrier": {"at_25_C_kJ_per_mol": {"ωB97M-V": 38.8, "PBE0-D3(BJ)": 33.8, "r²SCAN-D4": 38.7, "LC-ωPBE-D3(BJ)": 35.4, "ωB97M-V in C-PCM": 41.1}, "range_over_the_methods_kJ_per_mol": 7.3, "that_range_as_percent_of_ωB97M-V's_barrier": 19, "by_ωB97M-V_it_runs": "from intermediate 1 to saddle 2", "its_parts_by_ωB97M-V_kJ_per_mol": {"energy_in_a_vacuum": -0.8, "the_continuum": 51.4, "zero_point_energy": -10.2, "thermal_enthalpy": 0.2, "minus_T_times_entropy": -1.9}, "the_same_rise_by_the_structures'_B3LYP-D4_kJ_per_mol": 36.5}, "rates": [{"celsius": 25, "barrier_by_ωB97M-V_kJ_per_mol": 38.8, "log10_of_the_rate_per_second_with_1_mol_per_L_of_etchant_with_its_parts_together": {"ωB97M-V": 6.0, "PBE0-D3(BJ)": 6.9, "r²SCAN-D4": 6.0, "LC-ωPBE-D3(BJ)": 6.6, "ωB97M-V in C-PCM": 5.6}}, {"celsius": 80, "barrier_by_ωB97M-V_kJ_per_mol": 38.8, "log10_of_the_rate_per_second_with_1_mol_per_L_of_etchant_with_its_parts_together": {"ωB97M-V": 7.1, "PBE0-D3(BJ)": 7.9, "r²SCAN-D4": 7.1, "LC-ωPBE-D3(BJ)": 7.6, "ωB97M-V in C-PCM": 6.8}}], "another_path": {"mechanism": "binding first: the metal takes a new group, beside its waters or in place of one, and the bond breaks afterwards", "points": ["the reactants' complex", "saddle 1", "intermediate 1", {"point": "saddle 3", "what": "Between the two ends of its descents, H24 moves from O12 to O5.", "unstable_mode_per_cm": "734i", "that_mode_mostly_changes": ["O5–H24", "O12–H24"], "free_energy_at_25_C_kJ_per_mol": {"ωB97M-V": -56.0, "PBE0-D3(BJ)": -32.5, "r²SCAN-D4": -49.2, "LC-ωPBE-D3(BJ)": -52.2, "ωB97M-V in C-PCM": -64.9}, "energy_without_thermal_terms_by_ωB97M-V_kJ_per_mol": -123.4, "centre": "Nb6", "centre's_charge": 1.9, "centre's_neighbours": [{"atoms": "Nb6–O5", "group": "OH(Nb), which leaves", "length_ang": 2.01, "bond_order": 0.63, "charge": -0.82, "hydrogen_bonds_accepted": 0}, {"atoms": "Nb6–O7", "group": "O", "length_ang": 1.735, "bond_order": 1.8, "charge": -0.65, "hydrogen_bonds_accepted": 1, "angle_from_the_leaving_atom": 98}, {"atoms": "Nb6–O8", "group": "OH", "length_ang": 1.938, "bond_order": 0.86, "charge": -0.77, "hydrogen_bonds_accepted": 1, "angle_from_the_leaving_atom": 97}, {"atoms": "Nb6–O9", "group": "OH₂", "length_ang": 2.255, "bond_order": 0.29, "charge": -0.7, "hydrogen_bonds_accepted": 0, "angle_from_the_leaving_atom": 80}, {"atoms": "Nb6–F10", "group": "F", "length_ang": 1.941, "bond_order": 0.66, "charge": -0.55, "hydrogen_bonds_accepted": 0, "angle_from_the_leaving_atom": 152}, {"atoms": "Nb6–O14", "group": "OH₂", "length_ang": 2.397, "bond_order": 0.19, "charge": -0.75, "hydrogen_bonds_accepted": 0, "angle_from_the_leaving_atom": 83}], "other_changing_bonds": [{"atoms": "O5–H24", "length_ang": 1.199, "bond_order": 0.42}, {"atoms": "O12–H24", "length_ang": 1.221, "bond_order": 0.4}], "other_imaginary_modes_counted_as_real_per_cm": ["10i"]}, {"point": "intermediate 2", "what": "an intermediate with the bond whole, and a new group other than water on the metal", "molecules": "Nb₂H₁₂O₁₀F⁺ + H₂O", "free_energy_at_25_C_kJ_per_mol": {"ωB97M-V": -77.4, "PBE0-D3(BJ)": -38.9, "r²SCAN-D4": -56.6, "LC-ωPBE-D3(BJ)": -67.9, "ωB97M-V in C-PCM": -98.4}, "energy_without_thermal_terms_by_ωB97M-V_kJ_per_mol": -169.7, "centre": "Nb6", "centre's_charge": 1.9, "centre's_neighbours": [{"atoms": "Nb6–O5", "group": "OH(Nb), which leaves", "length_ang": 2.073, "bond_order": 0.51, "charge": -0.81, "hydrogen_bonds_accepted": 0}, {"atoms": "Nb6–O7", "group": "O", "length_ang": 1.721, "bond_order": 1.91, "charge": -0.63, "hydrogen_bonds_accepted": 0, "angle_from_the_leaving_atom": 97}, {"atoms": "Nb6–O9", "group": "OH₂", "length_ang": 2.227, "bond_order": 0.32, "charge": -0.72, "hydrogen_bonds_accepted": 0, "angle_from_the_leaving_atom": 79}, {"atoms": "Nb6–F10", "group": "F", "length_ang": 1.933, "bond_order": 0.67, "charge": -0.55, "hydrogen_bonds_accepted": 0, "angle_from_the_leaving_atom": 155}, {"atoms": "Nb6–O13", "group": "OH₂", "length_ang": 2.379, "bond_order": 0.2, "charge": -0.76, "hydrogen_bonds_accepted": 0, "angle_from_the_leaving_atom": 85}, {"atoms": "Nb6–O14", "group": "OH", "length_ang": 1.944, "bond_order": 0.83, "charge": -0.78, "hydrogen_bonds_accepted": 1, "angle_from_the_leaving_atom": 92}]}, {"point": "held point 1", "what": "No lower saddle was found for this part, in which Nb6–O5 breaks. In its place this is the structure relaxed with O5–Nb6 held apart, from which DFT falls to the bonded side when it's let go.", "force_left_on_that_bond_eV_per_ang": 0.06, "free_energy_at_25_C_kJ_per_mol": {"ωB97M-V": -53.3, "PBE0-D3(BJ)": -24.1, "r²SCAN-D4": -35.6, "LC-ωPBE-D3(BJ)": -48.1, "ωB97M-V in C-PCM": -74.3}, "energy_without_thermal_terms_by_ωB97M-V_kJ_per_mol": -126.9, "centre": "Nb6", "centre's_charge": 1.93, "centre's_neighbours": [{"atoms": "Nb6–O5", "group": "OH(Nb), which leaves", "length_ang": 3.678, "bond_order": 0, "charge": -0.77, "hydrogen_bonds_accepted": 1}, {"atoms": "Nb6–O7", "group": "O", "length_ang": 1.716, "bond_order": 1.9, "charge": -0.65, "hydrogen_bonds_accepted": 0, "angle_from_the_leaving_atom": 175}, {"atoms": "Nb6–O9", "group": "OH", "length_ang": 1.95, "bond_order": 0.8, "charge": -0.78, "hydrogen_bonds_accepted": 1, "angle_from_the_leaving_atom": 76}, {"atoms": "Nb6–F10", "group": "F", "length_ang": 1.944, "bond_order": 0.63, "charge": -0.57, "hydrogen_bonds_accepted": 0, "angle_from_the_leaving_atom": 67}, {"atoms": "Nb6–O13", "group": "OH", "length_ang": 1.958, "bond_order": 0.76, "charge": -0.81, "hydrogen_bonds_accepted": 1, "angle_from_the_leaving_atom": 74}, {"atoms": "Nb6–O14", "group": "OH₂", "length_ang": 2.223, "bond_order": 0.33, "charge": -0.73, "hydrogen_bonds_accepted": 0, "angle_from_the_leaving_atom": 81}]}, "the products' complex"], "barrier_at_25_C_kJ_per_mol": {"ωB97M-V": 41.5, "PBE0-D3(BJ)": 36.0, "r²SCAN-D4": 43.0, "LC-ωPBE-D3(BJ)": 37.4, "ωB97M-V in C-PCM": 55.0}}, "net_reaction": {"about": "That bond's reaction with the neutral reagent, between separate molecules in the continuum with no explicit water, each at 1 mol/L but for water, which is pure. Against eight measured equilibria, ωB97M-V's net reactions are 28 kJ/mol (109%) too favourable for the four in which HF replaces a borate's OH, and 6 (47%) off on average for the rest. Against the NBS tables (Wagman et al., J. Phys. Chem. Ref. Data 11, Suppl. 2, 1982), ωB97M-V in SMD hydrates a lone HF 14 kJ/mol (43%) too weakly, and a water 4 kJ/mol (16%) too strongly, which by itself makes the side with HF too high.", "smiles": "F + [O]=[Nb]([OH])([OH])[O][Nb](=[O])([OH])[OH] >> [O]=[Nb]([OH])([OH])[F] + [O]=[Nb]([OH])([OH])[OH]", "free_energy_at_25_C_kJ_per_mol": {"ωB97M-V": -31.3, "PBE0-D3(BJ)": -27.1, "r²SCAN-D4": -32.3, "LC-ωPBE-D3(BJ)": -31.7, "CCSD(T)": -17.0, "ωB97M-V in C-PCM": -24.3}, "energy_without_thermal_terms_by_ωB97M-V_kJ_per_mol": -19.3}, "other_saddles_or_held_points": {"about": "These are the structures' own B3LYP-D4 energies, with no thermal terms, above the reactants' complex. None is on the paths above.", "list": [{"between": ["the products' complex", "an intermediate with the bond whole, and a new group other than water on the metal"], "is_a_saddle": false, "energy_kJ_per_mol": 6.8, "changing_bonds_ang": ["O–Nb 3.68"]}, {"between": ["intermediate 2", "an intermediate with the bond whole, and a new group other than water on the metal"], "is_a_saddle": true, "energy_kJ_per_mol": 12.9, "changing_bonds_ang": ["Nb–O 2.46", "O–H 1.26", "O–H 1.17"]}, {"between": ["the reactants' complex", "intermediate 2"], "is_a_saddle": true, "energy_kJ_per_mol": 52.0, "changing_bonds_ang": ["O–H 1.18", "Nb–F 2.45", "F–H 1.18"]}]}, "starts_in_the_search": 9688, "doubts": ["Some of these results are doubtful; see the notes after them."], "series": ["MO(OH)₂–OMO(OH)₂, in which what changes is the element M", "NbO(OH)₂–ONbO(OH)₂ with each etchant"], "structures_ang": {"the separate cluster": ["O -0.742 1.540 -2.140", "Nb -0.980 1.548 -0.426", "O -2.856 1.483 -0.040", "O -0.230 3.146 0.318", "O -0.106 0.009 0.311", "Nb 1.027 -1.538 0.325", "O 2.045 -1.480 -1.072", "O -0.034 -3.133 0.275", "O 2.109 -1.538 1.907", "H -3.551 1.402 -0.714", "H 0.262 3.809 -0.194", "H -0.025 -3.774 -0.455", "H 3.079 -1.475 1.905"], "the reactants' complex": ["O 1.727 1.248 -0.183", "Nb -0.069 1.351 -1.685", "O -1.167 1.217 -3.016", "O -0.070 3.237 -1.304", "O -1.059 0.650 -0.209", "Nb -1.471 -0.210 1.446", "O -3.197 -0.174 1.480", "O 0.792 -0.623 -2.155", "O -1.350 -2.187 0.472", "F 0.994 -2.393 -0.410", "O 0.883 -0.701 1.490", "O 1.686 1.846 -3.014", "O -1.297 -1.676 3.157", "O -0.954 1.108 2.743", "H 2.261 2.578 -2.731", "H -0.512 3.881 -1.880", "H 0.438 -1.055 -2.948", "H -0.457 -2.396 0.035", "H -2.054 -2.391 -0.165", "H 1.275 -0.938 2.345", "H 1.110 -1.431 0.840", "H 1.566 0.589 0.536", "H 0.910 -1.348 -1.442", "H 2.276 1.113 -3.262", "H -1.689 -2.556 3.026", "H -1.601 -1.363 4.025", "H 2.620 1.077 -0.522", "H -1.588 1.545 3.334"], "saddle 1": ["O -1.171 2.728 1.429", "Nb -0.063 1.628 0.685", "O 1.369 3.347 0.451", "O 0.987 0.894 2.166", "O -1.074 0.087 0.321", "Nb -1.631 -1.303 -0.957", "O -3.355 -1.276 -1.063", "O -1.600 -2.439 1.016", "O -1.073 -0.129 -2.450", "F 1.043 -1.772 -0.595", "O -1.204 -3.024 -1.750", "O -0.525 2.233 -1.410", "O 1.026 -1.737 1.778", "O 1.721 0.827 -0.618", "H 1.292 4.091 1.071", "H -1.259 2.862 -1.513", "H -1.713 -3.402 0.949", "H -1.590 -0.128 -3.271", "H 2.318 3.186 0.317", "H 1.738 -2.220 2.227", "H -0.297 -3.368 -1.701", "H 1.088 -0.773 2.047", "H -0.761 1.412 -1.943", "H 0.937 1.261 3.063", "H 1.099 -1.794 0.474", "H -0.785 -2.295 1.545", "H 1.877 1.239 -1.483", "H 1.605 -0.134 -0.786"], "intermediate 1": ["O 1.185 -0.057 2.096", "Nb -0.938 -0.042 1.538", "O -1.527 0.971 2.814", "O -2.594 -0.625 0.664", "O -0.388 1.137 0.176", "Nb -0.251 1.648 -1.707", "O 1.656 2.048 -1.688", "O -0.957 -1.764 2.964", "O -2.119 0.414 -1.792", "F -0.404 1.242 -3.615", "O 0.761 -0.656 -1.913", "O -0.123 -1.890 0.318", "O 2.908 0.515 0.239", "O -0.964 3.221 -1.684", "H -0.786 -2.560 0.090", "H -3.450 -0.362 1.040", "H -0.434 -2.567 2.798", "H -2.282 -0.172 -2.548", "H 1.963 2.969 -1.690", "H 0.526 -1.101 -2.744", "H -2.417 -0.058 -0.968", "H 1.872 0.164 1.380", "H 1.732 -0.641 -1.896", "H 0.221 -1.545 -0.545", "H -0.918 -1.591 3.919", "H 2.510 1.106 -0.445", "H 1.534 -0.794 2.624", "H 3.683 0.990 0.575"], "saddle 2": ["O -2.489 -2.119 -0.237", "Nb -1.607 -0.502 -0.780", "O -2.124 -0.425 -2.628", "O -1.350 0.135 1.304", "O 0.074 -0.919 -0.814", "Nb 2.370 1.074 0.449", "O 3.638 2.034 1.089", "O -1.290 1.697 -0.972", "O 1.107 0.671 1.903", "F 2.945 0.306 -1.235", "O 1.796 -2.769 0.266", "O -3.711 0.422 -0.232", "O 1.173 2.363 -0.396", "O 3.328 -0.834 1.108", "H -4.484 -0.157 -0.333", "H -1.962 0.784 1.686", "H 2.807 -1.651 0.815", "H -0.411 0.369 1.598", "H -1.493 -0.334 -3.360", "H 1.146 -2.180 -0.186", "H 2.184 -3.312 -0.437", "H -1.519 2.072 -1.837", "H 1.395 0.475 2.808", "H -3.958 1.274 -0.626", "H -0.354 2.003 -0.758", "H 1.347 3.318 -0.402", "H -2.015 -2.879 0.139", "H 3.454 -0.916 2.067"], "the products' complex": ["O -3.666 -1.009 0.870", "Nb -2.258 -0.664 -0.390", "O -3.000 -1.457 -1.974", "O -1.395 0.892 0.865", "O -0.981 -1.741 0.080", "Nb 2.474 0.492 0.131", "O 1.493 0.980 -1.223", "O -1.037 0.528 -1.830", "O 3.595 2.021 0.450", "F 3.865 -0.561 -0.742", "O 1.669 -1.613 0.239", "O -3.608 1.220 -0.852", "O 1.083 0.752 1.516", "O 3.629 -0.330 2.076", "H -4.565 1.114 -0.726", "H -1.644 1.820 0.725", "H 3.350 -1.206 2.389", "H -0.413 0.857 1.134", "H -3.529 -1.511 1.689", "H 0.678 -1.713 0.200", "H 2.045 -2.252 -0.387", "H -1.069 0.241 -2.756", "H 3.582 2.816 -0.106", "H -3.494 1.653 -1.714", "H -0.079 0.726 -1.615", "H 1.222 0.460 2.430", "H -2.546 -2.140 -2.494", "H 4.597 -0.376 2.012"], "saddle 3": ["O -1.395 1.846 -1.442", "Nb 0.811 1.301 -1.605", "O 1.362 2.624 -0.636", "O 2.367 0.255 -2.008", "O 0.089 -0.087 -0.308", "Nb -0.703 -0.022 1.538", "O -1.899 -1.264 1.343", "O -1.803 1.553 1.284", "O 1.025 -1.429 1.884", "F -0.558 0.001 3.473", "O -1.488 -3.684 0.120", "O 0.152 -2.276 -1.335", "O 0.454 1.866 -3.417", "O 1.064 1.550 1.926", "H -1.749 1.840 -0.522", "H 3.218 0.306 -1.545", "H -1.442 2.419 1.542", "H 1.433 -1.437 2.766", "H -0.463 -2.897 -0.823", "H -2.268 -4.012 -0.355", "H 1.050 -2.638 -1.259", "H -1.800 -2.904 0.635", "H 1.754 -1.416 1.241", "H 0.120 -1.179 -0.801", "H -1.677 2.677 -1.855", "H 0.111 2.741 -3.660", "H 1.272 2.108 1.145", "H 0.961 2.157 2.676"], "intermediate 2": ["O -2.050 -1.403 0.170", "Nb -0.095 -1.878 -0.771", "O -0.762 -2.411 -2.265", "O 1.800 -1.749 -1.221", "O -0.200 0.257 -1.112", "Nb -1.120 2.008 -0.491", "O -1.221 2.764 -2.034", "O -0.158 -3.464 0.327", "O 1.023 2.476 -0.108", "F -1.369 3.558 0.636", "O 2.686 0.425 0.203", "O 0.730 -1.017 1.370", "O -0.899 1.088 1.692", "O -2.841 1.119 -0.319", "H 0.902 -1.672 2.064", "H 2.090 -1.896 -2.135", "H -0.632 -4.257 0.029", "H 1.681 1.727 0.002", "H 0.363 0.430 -1.887", "H 2.586 -0.294 -0.466", "H 3.636 0.551 0.347", "H -2.472 -0.512 0.026", "H 1.229 3.142 0.568", "H 1.569 -0.513 1.227", "H -0.339 0.272 1.711", "H -0.526 1.682 2.362", "H -2.127 -1.601 1.118", "H -3.486 1.168 -1.044"], "held point 1": ["O -2.389 -2.030 1.819", "Nb -1.786 -1.137 0.473", "O -2.353 -2.144 -1.061", "O -1.394 0.658 1.712", "O 0.111 -1.515 0.456", "Nb 2.271 1.462 0.399", "O 3.397 2.757 0.413", "O -1.362 0.522 -1.094", "O 0.924 1.888 1.744", "F 2.988 0.015 1.482", "O 1.603 -1.582 -1.848", "O -3.769 -0.057 0.356", "O 1.015 1.687 -1.087", "O 3.301 0.269 -1.169", "H -3.802 0.739 -0.202", "H -0.504 1.125 1.732", "H 2.716 -0.496 -1.491", "H -1.738 0.646 2.619", "H 0.582 -1.892 1.215", "H 1.048 -1.617 -1.030", "H 1.962 -2.476 -1.955", "H -1.570 0.288 -2.012", "H 0.952 2.671 2.316", "H -4.184 0.187 1.201", "H -0.466 0.968 -1.109", "H 1.286 2.047 -1.947", "H -3.000 -2.866 -1.007", "H 4.159 -0.115 -0.926"]}, "notes_on_the_results": {"doubts": ["For the reactants' complex: a further imaginary mode of 130i cm⁻¹ remained, though it was pushed along that mode and relaxed again."]}, "run_times": ["search by a learned potential (OrbMol-v2) plus a model of solvation (28 atoms): 808 s on 32 vCPUs (Intel Xeon).", "convergence of saddles, with the descents to their ends, by B3LYP-D4 in C-PCM water, in PySCF, 12 runs (28 atoms): 484 to 2,133 s each on 16 vCPUs (AMD EPYC, Intel Xeon).", "relaxation of the lowest candidates by B3LYP-D4 in C-PCM water, in PySCF, 9 runs (28 atoms): 147 to 1,008 s each on 16 vCPUs (AMD EPYC, Intel Xeon).", "search by a learned potential (OrbMol-v2) plus a model of solvation, 5 runs (13 to 28 atoms): 95 to 1,956 s each on 16 vCPUs (AMD EPYC, Intel Xeon).", "vibrations by B3LYP-D4 in C-PCM water, in PySCF, 9 runs (28 atoms): 712 to 1,701 s each on 32 vCPUs (AMD EPYC, Intel Xeon).", "def2-TZVPD single points in PySCF, in four functionals in SMD water, and in ωB97M-V also in C-PCM and a vacuum, 18 runs (28 atoms): 904 to 1,855 s each on 8 vCPUs (AMD EPYC, Intel Xeon).", "relaxation of the lowest candidates by B3LYP-D4 in C-PCM water, in PySCF (13 atoms): 688 s on 8 vCPUs (AMD EPYC).", "vibrations by B3LYP-D4 in C-PCM water, in PySCF (13 atoms): 224 s on 16 vCPUs (AMD EPYC).", "relaxation of the lowest candidates by B3LYP-D4 in C-PCM water, in PySCF, 8 runs (2 to 15 atoms): 12 to 165 s each on 4 vCPUs (AMD EPYC, Intel Xeon).", "vibrations by B3LYP-D4 in C-PCM water, in PySCF, 4 runs (2 to 15 atoms): 7 to 311 s each on 4 vCPUs (AMD EPYC, Intel Xeon).", "search by a learned potential (OrbMol-v2) plus a model of solvation, 3 runs (2 to 8 atoms): 11 to 244 s each on 4 vCPUs (AMD EPYC, Intel Xeon).", "def2-TZVPD single points in PySCF, in four functionals in SMD water, and in ωB97M-V also in C-PCM and a vacuum, 5 runs (2 to 15 atoms): 11 to 470 s each on 4 vCPUs (AMD EPYC, Intel Xeon)."]}